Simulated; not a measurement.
{"formula": "Zn2Sn2As3P", "space_group": "C2", "property": "point defect", "of": {"defect": "As vacancy", "site": ["As", "2a", 0, 0.7662, 0]}, "method": {"name": "HSE06 supercell at one k-point, with the atoms held where r²SCAN+rVV10 left them after a search in PBEsol, and corrected for its size", "program": "VASP 6.6.1, with our DFT code for the band gap and the permittivities, and pydefect 0.10.1 for the correction", "known_error": "Seven anion vacancies' levels were 0.5 eV from measured ones on average."}, "notes": ["Charges from +3 to −1 were calculated, in a supercell of 48 atoms whose images lie 10.8 Å apart. There, at one mean-value k-point, away from Γ, VASP relaxed 13 defect structures with PBEsol, and then, with r²SCAN+rVV10, the best at each charge that the defect held. A relaxation stops, often at its first step in the second functional, once it is predicted to gain under 4 meV more in the first or 8 meV in the second, and that gain is counted. One that runs out of steps may have up to 50 meV left. The size correction (after Kumagai and Oba) uses a static permittivity of 14.5 to 15.1 by axis. Of two sites it is on the one that is lowest at a charge of +3, by 0.02 eV in PBEsol. Its other charges were started only there, and on another site its levels may differ."], "caution": "Some of these results are doubtful; see the notes after them.", "values": {"host_band_gap_eV": 0.97, "stable_charges": [1, 0, -1], "further_charges_may_be_stable": true, "transition_levels": [{"charges": "+1/0", "above_valence_band_eV": 0.51, "below_conduction_band_eV": 0.46}, {"charges": "0/-1", "above_valence_band_eV": 0.74, "below_conduction_band_eV": 0.23}]}, "structure": {"cell": {"a": 12.968, "b": 5.792, "c": 5.775, "beta": 116.44}, "sites": [["Zn", "4c", 0.1206, 0, 0.8604], ["Sn", "4c", 0.1244, 0.4877, 0.3776], ["As", "2a", 0, 0.7662, 0], ["As", "4c", 0.2499, 0.7416, 0.7769], ["P", "2b", 0, 0.2252, 0.5]], "relaxed_in": "r²SCAN+rVV10", "starting_structure": "a calculated one from the Open Quantum Materials Database"}, "ground_state": {"method": "r²SCAN+rVV10", "program": "our DFT code", "energy_above_hull_meV_per_atom": 2, "magnetic_order": "none"}, "notes_on_the_results": {"notes": ["VASP then ran HSE06 on three of the defect's structures and on the perfect cell, with the atoms held. Those are the states that were stable in r²SCAN or might become so, and the hybrid hasn't tested any other charge. The valence-band top is the perfect cell's highest level, moved by r²SCAN's step from its k-point to the true top, and the gap of 1.0 eV is HSE06's by our DFT code. These values leave out spin–orbit coupling, which narrows the ground state's gap by 0.07 eV.", "As the Fermi level rises through the gap, the defect's charge seems to go from +1 to 0, then −1. (+1/0) lies 0.51 eV above the valence-band top and 0.46 eV below the conduction-band bottom. (0/−1) lies 0.74 eV above the valence-band top and 0.23 eV below the conduction-band bottom.", "Counting from the valence-band top, the study from r²SCAN+rVV10's energies, in the same gap, has (+1/0) at 0.44 eV; (0/−1) at 0.70 eV. Not all of that study's levels are settled.", "At a charge of +1, its 2 nearest Zn (at first 2.46 Å away) move about 0.4 Å outwards, and its 2 nearest Sn (at first 2.61 Å away) move about 0.4 Å inwards. At a charge of 0, with one unpaired electron and 62% of the atoms' spin on two Sn and two As, its 2 nearest Zn (at first 2.46 Å away) move about 0.4 Å outwards, and its 2 nearest Sn (at first 2.61 Å away) move about 0.4 Å inwards. At a charge of −1, its 2 nearest Zn (at first 2.46 Å away) move about 0.35 Å outwards, and its 2 nearest Sn (at first 2.61 Å away) move about 0.45 Å inwards.", "The study in r²SCAN has these doubts, which the hybrid hasn't tested. A separate search, for the crystal's doping limits, found this defect lower, with a formation energy at the valence-band top of 1.99 eV at a charge of −1, though perhaps on another site. So a stable charge or a level may be missing or wrong here.", "The charge 0 is stable by only 0.11 eV, which is within this method's error, so it may not be stable at all.", "The remaining notes are on the crystal's structure and ground state.", "At its size, the gap in r²SCAN+rVV10 is typically 20 to 40% too narrow, by our tests, and can be under half the real one."]}, "run_times": {"this_property": ["Our DFT code, r²SCAN single point, 2 runs (8 atoms): 11 s (48 k-points) and 22 s (200 k-points) on 4 vCPUs (AMD EPYC).", "Our DFT code, r²SCAN single point with band energies (8 atoms, 135 k-points, bands at 172 k-points): 15 s on 16 vCPUs (AMD EPYC).", "Our DFT code, r²SCAN single point with band energies, 2 runs (8 atoms): 12 s (5×5×5 k-mesh, bands at 4 k-points) and 19 s (135 k-points, bands at 5 k-points) on 4 vCPUs (AMD EPYC).", "Our DFT code, HSE06 single point with band energies (8 atoms, 75 k-points, bands at 3 k-points): 1.9 min on 16 vCPUs (AMD EPYC).", "Our DFT code, r²SCAN DFPT Γ-point phonons, permittivity and Born charges with their ground state (8 atoms, 200 k-points, further k-points of its own for the field's response): 3.7 min on 16 vCPUs (AMD EPYC).", "pydefect, finite-size charge corrections, 14 runs: 2 to 3 s each on 4 vCPUs (AMD EPYC), summing to 36 s.", "Its runs, timed or not, include those on the perfect crystal, and the semilocal search for the defect's structures."]}}